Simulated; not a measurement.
{"formula": "C15H16N2O5S", "space_group": "P-1", "property": "refractive index and optical absorption", "method": {"name": "r²SCAN+rVV10 by independent particles, moved to HSE06's gap, without excitons, local fields, phonons or spin–orbit coupling", "program": "dft", "known_error": "In our tests on three crystals of molecules or rare-gas atoms the refractive index was 6 to 9% too high, partly because their relaxed cells are denser than the measured ones."}, "notes": ["Local fields, which are strong in a molecule or a molecular ion, would lower the index most along its bonds, and can halve the birefringence, though they hardly changed a carbonate's.", "The onsets rest on HSE06's gap, which is too narrow in such crystals, and leave out excitons, which lower a real edge and so take back much of that error, or reverse it. In our two tests, that gap lay 0.3 and 0.4 eV above the measured edge of absorption.", "Coordinates of k are in the reciprocal axes of the conventional cell.", "The remaining notes are on the crystal's structure and ground state.", "In a crystal of molecules, the gap in r²SCAN+rVV10 was typically 35 to 45% narrower than by G₀W₀ in our tests."], "values": {"refractive_index_at_long_wavelengths": 1.73, "electronic_permittivity": 2.98, "refractive_index_at_589_nm": 1.76, "refractive_index_at_589_nm_by_polarisation": {"at 46° from a": 1.65, "at 35° from c": 1.77, "at 22° from b": 1.87}, "birefringence_at_long_wavelengths": 0.203, "birefringence_at_589_nm": 0.224, "abbe_number": 25, "onset_of_direct_absorption_at_1_per_μm_eV": 4.34, "onset_above_band_gap_eV": 0.01, "onset_of_direct_absorption_at_10_per_μm_eV": 4.41, "direct_absorption_at_589_nm_per_μm": 0, "efficiency_of_an_ideal_solar_cell_0.5_μm_thick_by_direct_absorption_percent": 0.0}, "structure": {"cell": {"a": 8.804, "b": 9.389, "c": 9.921, "alpha": 71.24, "beta": 80.05, "gamma": 76.51}, "sites": [["C", "2i", 0.0727, 0.3648, 0.1918], ["C", "2i", 0.1109, 0.0493, 0.316], ["C", "2i", 0.1259, 0.118, 0.6414], ["C", "2i", 0.1319, 0.8932, 0.3897], ["C", "2i", 0.2375, 0.1242, 0.2867], ["C", "2i", 0.2354, 0.8439, 0.9685], ["C", "2i", 0.2813, 0.9712, 0.0013], ["C", "2i", 0.2798, 0.8137, 0.4318], ["C", "2i", 0.2711, 0.5886, 0.297], ["C", "2i", 0.2927, 0.542, 0.4523], ["C", "2i", 0.3161, 0.6159, 0.6567], ["C", "2i", 0.3425, 0.6526, 0.8567], ["C", "2i", 0.3459, 0.4999, 0.9101], ["C", "2i", 0.3851, 0.0451, 0.329], ["C", "2i", 0.4047, 0.8902, 0.4014], ["H", "2i", 0.0022, 0.3608, 0.2946], ["H", "2i", -0.0028, 0.1106, 0.2827], ["H", "2i", 0.0148, 0.3248, 0.1257], ["H", "2i", 0.0889, 0.4816, 0.1358], ["H", "2i", 0.0997, 0.0865, 0.7579], ["H", "2i", 0.1843, 0.0165, 0.6085], ["H", "2i", 0.1765, 0.0498, 0.0264], ["H", "2i", 0.1457, 0.6265, 0.285], ["H", "2i", 0.199, 0.2044, 0.6046], ["H", "2i", 0.3156, 0.4886, 0.2589], ["H", "2i", 0.3545, 0.0296, 0.9088], ["H", "2i", 0.3524, 0.9262, 0.0913], ["H", "2i", 0.3306, 0.6822, 0.2351], ["H", "2i", 0.36, 0.4249, 0.0171], ["H", "2i", 0.4807, 0.1067, 0.3077], ["H", "2i", 0.5169, 0.8263, 0.4377], ["O", "2i", 0.0168, 0.8108, 0.4235], ["O", "2i", 0.1042, 0.8243, 0.972], ["O", "2i", 0.2265, 0.2755, 0.2154], ["O", "2i", 0.3042, 0.4086, 0.5278], ["O", "2i", 0.366, 0.7465, 0.9303], ["N", "2i", 0.2985, 0.6546, 0.512], ["N", "2i", 0.3247, 0.7194, 0.7157], ["S", "2i", 0.3264, 0.431, 0.7735]], "relaxed_in": "r²SCAN+rVV10", "starting_structure": "a measured one from the Crystallography Open Database"}, "ground_state": {"method": "r²SCAN+rVV10", "program": "dft", "energy_above_hull_meV_per_atom": 245, "magnetic_order": "none"}, "notes_on_the_results": {"notes": ["Every transition is moved up by 0.87 eV, which makes the least direct gap 4.34 eV, as in HSE06. That is also its band gap, to within 0.02 eV.", "The transition across r²SCAN+rVV10's least direct gap, at a point near k = (0.14, 0.34, 0.29), is weak: its Kane energy 2|p|²/m is 0.11 eV, as a mean over polarisations. The first transition at that point whose mean Kane energy is 1 eV or more lies 0.77 eV higher. But absorption is strong just above that gap, so the transition across the least direct gap doesn't describe the edge.", "The polarisations' onsets lie close together: their spread, from where one reaches 1 per μm to where all do, is 0.07 eV.", "Up to 11 eV, the mean ε₂, smoothed by 0.1 eV, has peaks of 2.7 at 5.2 eV, 3.8 at 6.2 eV, 1.8 at 7.9 eV and 1.8 at 9.1 eV.", "The remaining notes are on the crystal's structure and ground state.", "Its volume ends 6% smaller than in the measured structure from which it began. The calculation leaves out thermal and zero-point expansion."]}, "run_times": {"this_property": ["HSE06 single point with band energies (78 atoms, 8 k-points, bands at 6 k-points): 55 s on 32 vCPUs (Intel Xeon).", "r²SCAN+rVV10 single point with independent-particle optics (78 atoms, 24 k-points, 306 bands, k·p interpolation between the k-points): 73 s on 16 vCPUs (Intel Xeon).", "r²SCAN+rVV10 single point with independent-particle optics (78 atoms, 24 k-points, 1 k-point for the optics, 108 empty bands): 59 s on 16 vCPUs (Intel Xeon).", "Together these used 65 vCPU-minutes."]}}